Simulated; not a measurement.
{"title": "On chlorinated monoclinic HfO₂(-111), with 9.2 Cl per nm², one Hf atom takes 3 OCH₃ in exchange for the surface's halide", "sort": "ligand exchange", "process": "A model of a step in thermal atomic layer etching. Materials and reagents are varied systematically, so this pair needn't be a known or workable etch.", "surface": "chlorinated monoclinic HfO₂(-111), with 9.2 Cl per nm². The reacting atom is one of the top Hf atoms, chosen for its bonds to Cl. As prepared it has 4 O and 3 Cl as neighbours, of which no Cl is terminal. But the starting surface here is a rebuilt form that a search found, 0.76 eV below the prepared one in r²SCAN+rVV10, in which the Hf atom has already come out onto the surface, 3.2 Å from its site, and has 5 Cl and 1 O as neighbours. Some O and Cl have also changed sites.", "notation": "Each energy is that of its equation's right side less the left, so it's negative where energy is released. What isn't in square brackets is a gas.", "series": [{"series": "On surfaces of HfO₂ that end in a halide, a metal atom takes 3 OCH₃ in exchange for the surface's halide", "what_changes": "the face or the site", "here": "chlorinated monoclinic HfO₂(-111), with 9.2 Cl per nm²"}, {"series": "On chlorinated monoclinic HfO₂(-111), with 9.2 Cl per nm², one Hf atom takes 3 of an anionic ligand in exchange for the surface's halide", "what_changes": "the ligand", "here": "OCH₃"}, {"series": "On chlorinated monoclinic HfO₂(-111), with 9.2 Cl per nm², one Hf atom takes one OCH₃ after another", "what_changes": "their number", "here": 3}], "method": {"slab": "The slab was cut from the bulk crystal, with 3 trilayers, of which the lowest is held. Some of the top layer's O were each exchanged for two Cl, at places that were sought with the learned potential PET-MAD and ranked in r²SCAN+rVV10. Its back has the same ending, which is held too. For this record DFT relaxed all but the 42 held atoms of the slab's 120 (Hf₃₆O₆₀Cl₂₄), in a periodic cell of 11.87 by 12.09 Å at 114° (1.31 nm²) that is 30 Å high.", "dft": "Plane-wave PAW DFT in our DFT code, with a cutoff of 570 eV (around which the plane waves fade out), the Γ point alone, Gaussian smearing of 0.02 eV and a dipole correction. Each gas is one molecule in a box, at the same cutoff. Structures were converged on r²SCAN+rVV10's own forces, to 0.03 eV/Å unless a doubt says otherwise, by our optimiser, in which a learned potential only chooses the next point. Each energy is then a single point with a search for lower electronic states, magnetic ones included. The values in HSE06-D3(BJ), rev-vdW-DF2, RPBE and ωB97M-V are such single points on r²SCAN+rVV10's structures, and not those methods' own minima or saddles. RPBE has no dispersion term, so can put a state that dispersion binds, as it does a large adsorbed molecule, far too high.", "search": "Each changed surface was searched with the potential PET-MAD-S 1.6, learned from r²SCAN without spin, with D3(BJ) added, in 288 to 528 relaxations from random starts, short hot dynamics, ligands placed anew and hops of anions. Only forms in which every ligand is whole and bonded to the reacting atom, and no other metal atom has moved by over 1.6 Å, were counted. Those counts include a deeper search, from new starts and with more moves of anions, for the starting surface, the surface with 2 OCH₃ on its Hf atom and 2 Cl fewer, the surface with 3 OCH₃ on its Hf atom and 3 Cl fewer and the surface without its Hf atom and 4 Cl. The prepared surface stays the start unless DFT puts another form over 0.1 eV lower. The vacancy was also searched without the limit on moves, which gained 0.1 eV at most. More starts were then made from these states' forms and their relatives' (with other ligands, or more or fewer, on this slab or a like one), and most were first relaxed and ranked with a second learned potential. Such a start led DFT to the given form of [the starting surface] and [the surface with 2 OCH₃ on its Hf atom and 2 Cl fewer]. This record's counts and times leave out that ranking, and the starts that weren't kept. Molecules' shapes and spins were searched with the learned potential OrbMol-v2. DFT relaxed the lowest one or few of each, and its own lowest is given. A lower form may exist."}, "known_errors": ["This sort missed our check against the temperatures at which chlorosilanes and TiCl₄ begin to etch fluoride powders, which tests only an order. Over 17 cases, the energy of an atom's whole removal from one flat face in r²SCAN+rVV10 put 28 of 38 like pairs (74%) in the measured order, where the mark was 75% and chance gives 50%. Those cases rest on seven slabs, and no other ligand or sort of surface was tested.", "A search with twice the effort and another seed led DFT to a form of one of the changed surfaces over 0.1 eV lower in 11 of 46 repeated cases (by up to 1.33 eV). Those repeats were made without any deeper search. On halides, slabs with 1.5 to 2.1 times the atoms changed 12 cases' energies by 0.076 eV on average (2.1% of their mean size), and by at most 0.22. VASP, on the same structures and where it found the same total moments, changed 26 cases' energies by 0.035 eV on average (1.3% of their mean size), and by at most 0.18. A finer k-mesh changed 24 cases' energies by 0.007 eV on average (0.2% of their mean size), and by at most 0.08.", "With two or more ligands on the atom, one search alone can miss a far lower form. ", "Molecules and crystals passed our check of the changes between like cases, against measured or tabulated enthalpies, which include the vibrations that these energies lack. r²SCAN+rVV10's mean errors, with their shares of the enthalpies' mean size, were 0.17 eV (5%) for 19 sublimations of halides, 0.10 eV (9%) for 13 gaseous dimers and adducts, 0.31 eV (33%) for 9 gas reactions that each exchange two to four F for Cl (half of it from InF₃ alone) and 0.33 eV (35%) for 4 reactions that form gaseous acetylacetonates. In the first two groups its values mostly lie above the enthalpies. On r²SCAN+rVV10's structures the four shares were 4, 8, 50 and 52% in HSE06-D3(BJ); 11, 10, 39 and 46% in rev-vdW-DF2; 43, 42, 41 and 53% in RPBE; 4, 5, 35 and 24% in ωB97M-V.", "Energies are electronic ones, extrapolated to no smearing, with no zero-point, thermal or entropy terms and no spin–orbit coupling. They hold for this slab and coverage, and the slab's size wasn't varied for this case.", "These are differences between minima. No barrier was calculated, nor any decomposition of the ligands, and each gas is the one written molecule, though some would condense or form larger ones."], "doubts": ["Its Cl are crowded, as close as about 3 Å, so taking one off also releases strain."], "values": [{"quantity": "energy to take up the last ligand from its acid", "definition": "[the surface with 2 OCH₃ on its Hf atom and 2 Cl fewer] + CH₃OH → [the surface with 3 OCH₃ on its Hf atom and 3 Cl fewer] + HCl", "eV": {"r²SCAN+rVV10": -0.03, "HSE06-D3(BJ)": 0.07, "rev-vdW-DF2": 0.0, "RPBE": 0.31, "ωB97M-V": -0.04}, "agreement": "The 4 methods with dispersion disagree on the sign, and span 0.11 eV."}, {"quantity": "energy for the atom to leave with its ligands", "definition": "[the surface with 3 OCH₃ on its Hf atom and 3 Cl fewer] → [the surface without its Hf atom and 4 Cl] + HfCl(OCH₃)₃", "eV": {"r²SCAN+rVV10": 3.33, "HSE06-D3(BJ)": 3.29, "rev-vdW-DF2": 2.7, "ωB97M-V": 3.46}}, {"quantity": "energy for the atom to leave as its plain halide", "definition": "[the starting surface] → [the surface without its Hf atom and 4 Cl] + HfCl₄", "eV": {"r²SCAN+rVV10": 2.27, "HSE06-D3(BJ)": 2.53, "rev-vdW-DF2": 1.85, "RPBE": 0.02, "ωB97M-V": 2.51}, "agreement": "The 4 methods with dispersion agree on the sign, and span 0.68 eV, or 30% of r²SCAN+rVV10's value."}, {"quantity": "energy of the whole removal from this site", "definition": "[the starting surface] + 3 CH₃OH → [the surface without its Hf atom and 4 Cl] + HfCl(OCH₃)₃ + 3 HCl", "eV": {"r²SCAN+rVV10": 2.89, "HSE06-D3(BJ)": 3.21, "rev-vdW-DF2": 2.33, "RPBE": 0.7, "ωB97M-V": 3.05}, "agreement": "The 4 methods with dispersion agree on the sign, and span 0.88 eV, or 30% of r²SCAN+rVV10's value. RPBE, without dispersion, has the same sign as r²SCAN+rVV10."}], "notes": ["With 2 OCH₃, 1 of the surface's own O has changed site. That state's energy includes this, on which the methods can differ much.", "With 2 OCH₃, the Hf atom has moved 4.6 Å from its place in the rebuilt surface.", "With 3 OCH₃, 1 of the surface's own O has changed site. That state's energy includes this, on which the methods can differ much.", "With 3 OCH₃, the Hf atom has moved 4.2 Å from its place in the rebuilt surface.", "Around the vacancy, 1 of the surface's own O has changed site. That state's energy includes this, on which the methods can differ much."], "states": {"about": "All of these are r²SCAN+rVV10's, unless a key names another method. An atom's number is its place in the cell, and a bonded neighbour is any atom within about 1.3 times the sum of the covalent radii. A slab's gap and edges are those of the whole thin slab at its k-points, surface states and underside included, so they aren't the material's own. Where a molecule has no bound empty level, its LUMO is a state of its box. The dipole is the whole cell's, and is positive where its positive end is on top. Numbers differ from state to state. Positions are those of the reacting atom, its ligands and their bonded neighbours, or of the atoms around a vacancy, with the vacuum along +z.", "each": [{"state": "the starting surface", "formula": "Hf₃₆O₆₀Cl₂₄", "other_starts_relaxed_by_dft_lie_higher_by_eV": [0.72, 0.72, 0.75, 0.76], "bonded_neighbours_Å": {"Hf107": "O104 2.06, Cl109 2.29, Cl110 2.34, Cl120 2.50, Cl114 2.52, Cl116 2.86"}, "bonds_that_tie_it_to_the_surface_Å": {"Hf107": [2.06, 2.5, 2.52, 2.86]}, "bader_charges_e": {"Hf107": 2.5}, "gap_eV": {"r²SCAN+rVV10": 3.55, "HSE06-D3(BJ)": 4.51}, "band_edges_from_the_vacuum_eV": {"r²SCAN+rVV10": {"highest_filled": -7.9, "lowest_empty": -4.36}, "HSE06-D3(BJ)": {"highest_filled": -8.5, "lowest_empty": -4.0}}, "dipole_e_Å": -0.1, "positions_Å": "O104 6.71 9.08 15.71; Hf107 6.29 8.54 17.65; Cl109 7.94 8.76 19.23; Cl110 4.61 7.65 19.00; Cl114 7.03 6.25 16.92; Cl116 3.93 8.69 16.04; Cl120 5.54 10.93 17.63"}, {"state": "the surface with 2 OCH₃ on its Hf atom and 2 Cl fewer", "formula": "Hf₃₆C₂H₆O₆₂Cl₂₂", "other_starts_relaxed_by_dft_lie_higher_by_eV": [0.25, 0.42, 0.6], "bonded_neighbours_Å": {"Hf107": "O119 2.04, O124 2.04, O105 2.24, Cl118 2.35, Cl110 2.39, Cl114 2.65"}, "bonds_that_tie_it_to_the_surface_Å": {"Hf107": [2.24, 2.65]}, "ligands'_bonds_to_metal_atoms_Å": ["OCH₃: O119–Hf107 2.04, O119–Hf108 2.17", "OCH₃: O124–Hf102 2.18, O124–Hf107 2.04"], "rise_from_its_starting_place_Å": 0.24, "bader_charges_e": {"Hf107": 2.56, "O119": -1.23, "O124": -1.24, "sum over the ligands": -1.27}, "gap_eV": {"r²SCAN+rVV10": 3.61, "HSE06-D3(BJ)": 4.6}, "dipole_e_Å": 0.28}, {"state": "the surface with 3 OCH₃ on its Hf atom and 3 Cl fewer", "formula": "Hf₃₆C₃H₉O₆₃Cl₂₁", "other_starts_relaxed_by_dft_lie_higher_by_eV": [0.14, 0.14, 0.2, 0.2, 0.58, 0.72], "bonded_neighbours_Å": {"Hf107": "O123 2.04, O118 2.08, O128 2.18, O105 2.21, Cl109 2.38, Cl111 2.39"}, "bonds_that_tie_it_to_the_surface_Å": {"Hf107": [2.21]}, "ligands'_bonds_to_metal_atoms_Å": ["OCH₃: O118–Hf89 2.16, O118–Hf107 2.08", "OCH₃: O123–Hf102 2.20, O123–Hf107 2.04", "OCH₃: O128–Hf107 2.18, O128–Hf108 2.13"], "rise_from_its_starting_place_Å": 0.1, "bader_charges_e": {"Hf107": 2.6, "O118": -1.25, "O123": -1.24, "O128": -1.25, "sum over the ligands": -1.95}, "gap_eV": {"r²SCAN+rVV10": 3.58, "HSE06-D3(BJ)": 4.54}, "band_edges_from_the_vacuum_eV": {"r²SCAN+rVV10": {"highest_filled": -7.34, "lowest_empty": -3.77}, "HSE06-D3(BJ)": {"highest_filled": -7.95, "lowest_empty": -3.41}}, "dipole_e_Å": 0.35, "positions_Å": "Hf89 7.80 5.35 14.59; Hf102 10.86 6.93 14.96; O105 9.59 5.35 15.58; Hf107 9.29 5.63 17.75; Hf108 10.59 3.48 15.26; Cl109 9.48 4.90 20.01; Cl111 8.56 7.74 18.61; O118 7.48 5.55 16.72; C119 6.36 5.53 17.62; H120 5.72 6.39 17.43; H121 5.82 4.59 17.48; H122 6.71 5.58 18.65; O123 10.97 6.62 17.14; C124 11.78 7.32 18.11; H125 12.80 7.35 17.74; H126 11.74 6.79 19.06; H127 11.39 8.33 18.24; O128 10.00 3.62 17.30; C129 10.13 2.53 18.24; H130 9.26 2.50 18.88; H131 10.21 1.59 17.69; H132 11.03 2.69 18.84"}, {"state": "CH₃OH", "formula": "CH₄O", "bonded_neighbours_Å": {"H1": "O2 0.96"}, "bader_charges_e": {"H1": 0.56, "O2": -1.11}}, {"state": "HCl", "formula": "HCl", "bonded_neighbours_Å": {"H1": "Cl2 1.28"}, "bader_charges_e": {"H1": 0.29, "Cl2": -0.29}}, {"state": "the surface without its Hf atom and 4 Cl", "formula": "Hf₃₅O₆₀Cl₂₀", "other_starts_relaxed_by_dft_lie_higher_by_eV": [0.0, 0.34, 0.34, 0.5], "bonded_neighbours_Å": {"Cl115": "Hf94 2.48, Hf101 2.60", "O104": "Hf88 1.93, Hf101 1.98", "Hf101": "O104 1.98, O98 1.98, O77 2.00, O93 2.15, O87 2.29, Cl115 2.60", "Hf94": "O99 2.06, O85 2.11, O82 2.12, O93 2.16, O73 2.22, Cl115 2.48, Cl111 2.68", "Cl108": "Hf59 2.53, Hf89 2.55", "Cl109": "Hf95 2.54, Hf100 2.62", "Hf89": "O105 2.04, O80 2.05, O85 2.20, O83 2.25, O71 2.34, Cl114 2.38, Cl108 2.55", "Hf88": "O104 1.93, O84 2.08, O92 2.14, O79 2.20, O72 2.24, O87 2.26, Cl113 2.69"}, "gap_eV": {"r²SCAN+rVV10": 3.48, "HSE06-D3(BJ)": 4.45}, "dipole_e_Å": 0.34, "positions_Å": "Hf88 2.24 9.04 14.48; Hf89 7.80 5.41 14.71; Hf94 8.46 9.37 14.71; Hf101 5.12 10.62 14.81; O104 3.85 9.27 15.52; Cl108 5.81 6.82 13.96; Cl109 3.71 5.14 16.27; Cl115 6.57 9.03 16.29"}, {"state": "HfCl(OCH₃)₃", "formula": "HfC₃H₉O₃Cl", "bonded_neighbours_Å": {"Hf1": "O3 1.90, O8 1.90, O13 1.90, Cl2 2.37"}, "bader_charges_e": {"Hf1": 2.59, "Cl2": -0.7, "O3": -1.25, "O8": -1.26, "O13": -1.26}, "homo_lumo_gap_eV": {"r²SCAN+rVV10": 6.37, "HSE06-D3(BJ)": 6.91}, "positions_Å": "Hf1 10.21 9.06 9.80; Cl2 11.59 8.69 11.69; O3 8.39 8.90 10.30; C4 7.01 8.81 10.54; H5 6.54 8.13 9.82; H6 6.83 8.44 11.55; H7 6.55 9.80 10.44; O8 10.53 10.80 9.12; C9 10.66 12.06 8.53; H10 11.46 12.62 9.02; H11 10.91 11.96 7.47; H12 9.73 12.63 8.63; O13 10.62 7.78 8.46; C14 10.81 6.90 7.39; H15 9.87 6.40 7.13; H16 11.18 7.43 6.52; H17 11.55 6.13 7.67"}, {"state": "HfCl₄", "formula": "HfCl₄", "bonded_neighbours_Å": {"Hf1": "Cl5 2.30, Cl4 2.30, Cl2 2.30, Cl3 2.30"}, "bader_charges_e": {"Hf1": 2.39, "Cl5": -0.6}}]}, "run_times": ["r²SCAN+rVV10 relaxation in our DFT code, with the learned potential PET-MAD choosing the steps, 28 runs (115 to 132 atoms): 49 to 215 s each on 16 vCPUs (AMD EPYC, AMD EPYC 9755, Intel Xeon).", "r²SCAN+rVV10 single point in our DFT code, with a search for lower electronic states, 28 runs (115 to 132 atoms): 109 to 476 s each on 16 vCPUs (AMD EPYC, AMD EPYC 9755, Intel Xeon).", "search for low forms with the learned potential PET-MAD and D3(BJ), 8 runs (115 to 132 atoms): 1,548 to 3,337 s each on 16 vCPUs (AMD EPYC, Intel Xeon).", "search for low forms with the learned potential PET-MAD and D3(BJ), 3 runs (115 to 120 atoms): 1,703 to 2,134 s each on 32 vCPUs (AMD EPYC, Intel Xeon).", "rev-vdW-DF2 single point in our DFT code, with a search for lower electronic states, 5 runs (115 to 132 atoms): 59 to 301 s each on 16 vCPUs (AMD EPYC, AMD EPYC 9755, Intel Xeon).", "RPBE single point in our DFT code, with a search for lower electronic states, 5 runs (115 to 132 atoms): 42 to 175 s each on 16 vCPUs (AMD EPYC, AMD EPYC 9755, Intel Xeon).", "HSE06-D3(BJ) single point in our DFT code, with a search for lower electronic states, 2 runs (120 to 128 atoms): 22 to 26 s each on one H100.", "ωB97M-V single point in our DFT code, with a search for lower electronic states, 3 runs (120 to 132 atoms): 77 to 89 s each on one H100.", "HSE06-D3(BJ) single point in our DFT code, with a search for lower electronic states, 2 runs (115 to 132 atoms): 547 to 927 s each on 16 vCPUs (AMD EPYC, Intel Xeon).", "a run of our DFT code that needed more memory (132 atoms): 2,301 s on 16 vCPUs (AMD EPYC).", "search for a molecule's low forms with the learned potential OrbMol-v2, 4 runs (2 to 17 atoms): 9 to 67 s each on 8 vCPUs (AMD EPYC, Intel Xeon).", "r²SCAN+rVV10 relaxation of a molecule in our DFT code, with the learned potential OrbMol-v2 choosing the steps, 4 runs (2 to 17 atoms): 13 to 44 s each on 16 vCPUs (AMD EPYC).", "r²SCAN+rVV10 single point of a molecule in our DFT code, with a search for lower electronic states, 3 runs (2 to 6 atoms): 37 to 41 s each on 8 vCPUs (AMD EPYC).", "rev-vdW-DF2 single point of a molecule in our DFT code, with a search for lower electronic states, 3 runs (2 to 6 atoms): 20 to 23 s each on 8 vCPUs (AMD EPYC).", "RPBE single point of a molecule in our DFT code, with a search for lower electronic states, 3 runs (2 to 6 atoms): 9 to 15 s each on 8 vCPUs (AMD EPYC).", "HSE06-D3(BJ) single point of a molecule in our DFT code, with a search for lower electronic states, 2 runs (2 to 6 atoms): 17 to 24 s each on 8 vCPUs (AMD EPYC).", "ωB97M-V single point of a molecule in our DFT code, with a search for lower electronic states, 2 runs (2 to 6 atoms): 60 to 80 s each on 8 vCPUs (AMD EPYC).", "HSE06-D3(BJ) single point in our DFT code, with a search for lower electronic states (115 atoms): 23 s on one H200.", "ωB97M-V single point in our DFT code, with a search for lower electronic states (115 atoms): 60 s on one H200.", "r²SCAN+rVV10 single point of a molecule in our DFT code, with a search for lower electronic states (17 atoms): 159 s on 16 vCPUs (Intel Xeon).", "rev-vdW-DF2 single point of a molecule in our DFT code, with a search for lower electronic states (17 atoms): 49 s on 16 vCPUs (AMD EPYC).", "RPBE single point of a molecule in our DFT code, with a search for lower electronic states (17 atoms): 21 s on 16 vCPUs (AMD EPYC).", "HSE06-D3(BJ) single point of a molecule in our DFT code, with a search for lower electronic states (17 atoms): 91 s on 16 vCPUs (Intel Xeon).", "ωB97M-V single point of a molecule in our DFT code, with a search for lower electronic states (17 atoms): 330 s on 16 vCPUs (Intel Xeon).", "HSE06-D3(BJ) single point of a molecule in our DFT code, with a search for lower electronic states (5 atoms): 12 s on one H100.", "ωB97M-V single point of a molecule in our DFT code, with a search for lower electronic states (5 atoms): 16 s on one H200.", "ωB97M-V single point in our DFT code, with a search for lower electronic states (115 atoms): 2,744 s on 16 vCPUs (AMD EPYC)."]}